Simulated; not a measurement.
{"formula": "C6H10BaNiO11", "space_group": "Cc", "property": "band gap and magnetic moments under pressure", "method": {"name": "r²SCAN+U+rVV10 (U = 2.4 eV on Ni), from cells of slightly less and more volume with the shape and atoms relaxed, at 0 K", "program": "dft", "known_error": "In our tests of r²SCAN on nine mostly stiff crystals without moments, the gap's dE/d ln V was on average 1.0 eV from the measured one and its dE/dP 7 meV per GPa, though a soft crystal's error per GPa can be many times that, and those tests say nothing of a magnet's slopes."}, "notes": ["The remaining notes are on the crystal's structure and ground state.", "In our tests on oxides of divalent Mn or Ni, the gap in r²SCAN with a U was mostly too narrow, by up to 1.8 eV.", "r²SCAN+U+rVV10 can choose the wrong magnetic order, or give one to a crystal that really has none."], "caution": "Some of these results are doubtful; see the notes after them.", "values": {"gap_slope_with_pressure_meV_per_GPa": 9.7, "gap_slope_with_log_volume_eV": -0.24, "least_direct_gap_slope_with_log_volume_eV": 0.13, "log_moment_slope_with_log_volume": -0.02, "hydrostatic_bulk_modulus_GPa": 24.7}, "structure": {"cell": {"a": 11.979, "b": 13.852, "c": 7.086, "beta": 90.87}, "sites": [["Ba", "4a", 0.0009, 0.0872, 0.0023], ["Ni", "4a", 0.2395, 0.2536, 0.1347], ["H", "4a", 0.048, 0.3238, 0.211], ["H", "4a", 0.0678, 0.1557, 0.6008], ["H", "4a", 0.1187, 0.4316, 0.9056], ["H", "4a", 0.1226, 0.325, 0.392], ["H", "4a", 0.1584, 0.4442, 0.6654], ["H", "4a", 0.296, 0.1011, 0.9543], ["H", "4a", 0.3685, 0.0587, 0.5537], ["H", "4a", 0.3705, 0.1835, 0.8757], ["H", "4a", 0.4057, 0.0885, 0.3197], ["H", "4a", 0.445, 0.3803, 0.0756], ["C", "4a", 0.1385, 0.2972, 0.7628], ["C", "4a", 0.1705, 0.4021, 0.7935], ["C", "4a", 0.2326, 0.0744, 0.3555], ["C", "4a", 0.2907, 0.4109, 0.8629], ["C", "4a", 0.3472, 0.1045, 0.4334], ["C", "4a", 0.3657, 0.2097, 0.4832], ["O", "4a", 0.0201, 0.0985, 0.6201], ["O", "4a", 0.1201, 0.2686, 0.5981], ["O", "4a", 0.1219, 0.3434, 0.2568], ["O", "4a", 0.1324, 0.2419, 0.9058], ["O", "4a", 0.1745, 0.1334, 0.2585], ["O", "4a", 0.2027, 0.0103, 0.8886], ["O", "4a", 0.32, 0.3595, 0.0027], ["O", "4a", 0.3446, 0.1553, 0.9936], ["O", "4a", 0.3413, 0.2742, 0.3631], ["O", "4a", 0.3554, 0.4679, 0.7822], ["O", "4a", 0.4112, 0.2303, 0.6401]], "relaxed_in": "r²SCAN+U+rVV10 (U = 2.4 eV on Ni)", "starting_structure": "a measured one from the Crystallography Open Database"}, "ground_state": {"method": "r²SCAN+U+rVV10", "program": "dft", "energy_above_hull_meV_per_atom": 70, "band_gap_eV": 4.55, "magnetic_order": "ferromagnetic", "kind_of_order_is_decided_in_this_method": false}, "notes_on_the_results": {"notes": ["With 2% less and more volume (steps of 0.02 in ln V), and the shape and atoms relaxed, in the same magnetic order, the pressure changes by +0.53 and −0.46 GPa, which is a bulk modulus of 24.7 GPa. Each 1% of volume changes a by 0.44%, b by 0.25% and c by 0.32%, and the angles too.", "The r²SCAN+U+rVV10 gap changes by +4 meV when squeezed and by −5 meV when stretched, so dE/d ln V is −0.24 eV and dE/dP is 9.7 meV per GPa.", "The least direct gap changes by −3 meV when squeezed and by +2 meV when stretched, so its dE/d ln V is 0.13 eV and its dE/dP is −5.4 meV per GPa.", "The integral of the spin density's size, which is 0.07 μB per atom, changes by +0.03% when squeezed and by −0.03% when stretched, so d ln m/d ln V is −0.02. The net moment doesn't change.", "A slope of under 1 eV in the volume is within the method's error, so even its sign is unsure.", "The remaining notes are on the crystal's structure and ground state.", "The magnetic order is undecided, since the lowest states are too close to rank with confidence."]}, "run_times": {"this_property": ["r²SCAN+U+rVV10 relaxation in a fixed cell, 9 runs (58 atoms, 64 k-points, spin-polarised): from 2.4 min (4 steps) to 4.5 min (7 steps) on 16 vCPUs (AMD EPYC), summing to 30 min.", "r²SCAN+U+rVV10 single point with band energies, 3 runs (58 atoms, 64 k-points, spin-polarised): from 88 s (bands at 35 k-points) to 1.7 min (bands at 41 k-points) on 16 vCPUs (AMD EPYC), summing to 4.9 min.", "Together these used 9.3 vCPU-hours."]}}